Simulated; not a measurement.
{"formula": "Ag2Al2SeS3", "space_group": "C2", "property": "point defect", "of": {"defect": "Al vacancy"}, "method": {"name": "r²SCAN supercell at one k-point, searched from several starting structures in PBEsol, corrected for its size, and set against HSE06's band edges", "program": "VASP 6.6.1, with our DFT code for the band edges and the permittivity, and pydefect 0.10.1 for the correction", "known_error": "This sort of defect wasn't checked systematically, but donors' levels deeper than 0.1 eV were 0.4 eV from measured ones on average, and anion vacancies' 0.6 eV; formation energies were 0.5 eV off for Schottky and Frenkel pairs, nearly all in halides, and a like calculation of neutral oxygen vacancies was 0.8 eV off."}, "notes": ["Charges from +3 to −3 were calculated, in a supercell of 48 atoms whose images lie 10.5 Å apart. There, at one mean-value k-point, away from Γ, VASP relaxed 50 defect structures with PBEsol, and then, with r²SCAN, the best at each charge that the defect held. A relaxation stops, often at its first step in the second functional, once it is predicted to gain under 4 meV more in the first or 8 meV in the second, and that gain is counted. One that runs out of steps may have up to 50 meV left. The size correction (after Kumagai and Oba) uses a static permittivity of 7.7 to 8.0 by axis.", "The remaining notes are on the crystal's structure and ground state.", "r²SCAN puts Cu's and Ag's filled d levels too high, so such a compound's gap is typically 0.6 to 1.1 eV too narrow, and can close."], "values": {"host_band_gap_eV": 2.91, "stable_charges": null, "transition_levels": [{"charges": "+3/+2", "above_valence_band_eV": null, "below_conduction_band_eV": null}, {"charges": "+2/+1", "above_valence_band_eV": 0.25, "below_conduction_band_eV": 2.66}, {"charges": "+1/0", "above_valence_band_eV": null, "below_conduction_band_eV": null}, {"charges": "0/-1", "above_valence_band_eV": null, "below_conduction_band_eV": null}, {"charges": "-1/-2", "above_valence_band_eV": null, "below_conduction_band_eV": null}, {"charges": "-2/-3", "above_valence_band_eV": null, "below_conduction_band_eV": null}], "formation_energy_with_fermi_level_at_valence_band_top_eV": {"+3": null, "+2": 1.94, "+1": 2.2, "0": null, "-1": null, "-2": null, "-3": null}, "formation_energy_with_fermi_level_in_mid_gap_eV": null, "growth_for_these_energies": {"favours_the_defect": "most", "chemical_potentials_from_elements_at_0_K_eV": {"Al": -2.7}, "in_equilibrium_with": ["solid AgAlSe₂ from the Materials Project", "solid AgSe₂ (structure by analogy)"]}, "opposite_growth": {"chemical_potentials_from_elements_at_0_K_eV": {"Al": -1.49}, "in_equilibrium_with": ["elemental Ag", "solid AgAlS₂ from the Materials Project", "solid Al₂S₃ from the Materials Project"], "adds_to_formation_energy_eV": 1.21}, "unpaired_electrons": {"+3": 0, "+2": 1, "+1": 0, "0": null, "-1": null, "-2": null, "-3": null}}, "structure": {"cell": {"a": 11.923, "b": 5.751, "c": 5.847, "beta": 118.53}, "sites": [["Ag", "4c", 0.1339, 0, 0.871], ["Al", "4c", 0.127, 0.5177, 0.3822], ["Se", "2a", 0, 0.2957, 0], ["S", "2b", 0, 0.7198, 0.5], ["S", "4c", 0.2508, 0.267, 0.7026]], "relaxed_in": "r²SCAN", "starting_structure": "a calculated one from the Open Quantum Materials Database"}, "ground_state": {"method": "r²SCAN", "program": "our DFT code", "energy_above_hull_meV_per_atom": 3, "magnetic_order": "none"}, "notes_on_the_results": {"notes": ["Aligned by the mean electrostatic potential, HSE06's valence-band top lies 0.52 eV below r²SCAN's, and its conduction-band bottom 0.11 eV above r²SCAN's, whose gap is 2.29 eV with the supercell's settings. Unless it is said below, a deep level stays put while those edges move, so its depth changes by that edge's shift.", "At a charge of −3, its 3 nearest S (at first 2.26 Å away) move by under 0.05 Å on average, and its nearest Se (at first 2.38 Å away) moves about 0.2 Å inwards. At a charge of −2, with one unpaired electron, its 3 nearest S (at first 2.26 Å away) move about 0.05 Å inwards, and its nearest Se (at first 2.38 Å away) moves about 0.1 Å inwards. At a charge of −1, with two unpaired electrons and 47% of the atoms' spin on one Se and three S, its 3 nearest S (at first 2.26 Å away) move about 0.05 Å inwards, and its nearest Se (at first 2.38 Å away) moves about 0.1 Å inwards. At a charge of 0, with one unpaired electron and 66% of the atoms' spin on two S, one Ag and one Se, its 3 nearest S (at first 2.26 Å away) move by up to 0.1 Å outwards and 0.4 Å inwards, and its nearest Se (at first 2.38 Å away) moves about 0.55 Å inwards, and one S and one Se have formed a bond of 2.32 Å. At a charge of +1, one Se atom nearby moves 1.9 Å towards the site, and then has 2 S at 2.25 to 2.29 Å.", "These energies put the crystal 3 meV per atom above its competing phases of other formulas, which is within the functional's error, so it is taken as level with them, which narrows the chemical potentials' range or fixes them.", "At a charge of 0 and −1 at least one starting structure didn't settle, or rearranged the whole cell, and is left out. At a charge of −1 or above, the vacancy's holes can bond the anions around it in many ways. So further starting structures brought those anions together, or moved one towards the empty site. The most promising new structures, if any, were also relaxed in r²SCAN, and count where it finds them clearly lower. A still lower one isn't ruled out. The spin isn't settled, since with no unpaired electrons the charge of −1 lies only about 0.12 eV higher than with two. That near the valence-band top, and at so high a charge, (+2/+1) may not lie in the gap at all, given the error of the correction for the cell's size.", "This method gives each carrier all of its band edge's move from r²SCAN to HSE06, or none of it, though a carrier may really take a part. Carriers that several atoms near the defect share are given none, which may leave the calculated state too low at a charge of +3, +2, 0, −1 and −2. So the energy at a charge of +3, 0, −1 or −2 turns on that, and isn't settled. That leaves the list of stable charges and the levels (+3/+2), (+1/0), (0/−1), (−1/−2) and (−2/−3) unsettled.", "With the Fermi level near enough to the conduction-band bottom its energy is below zero, so it would form until it had pushed the Fermi level back.", "The size correction reaches 2.7 eV, so the energy at a charge of −3 is less sure. The level (+2/+1) lies inside r²SCAN's own valence band, and would leave the gap if it moved with that edge to HSE06's. Its structure at a charge of +3 and +2 isn't described here, and may differ by bonds that are broken or made. Each charge's spin was chosen at a k-point that splits degenerate levels, and in PBEsol unless another came close there, so a higher one may be the true one. Only the nearest neighbours are listed, so longer bonds may be left out. HSE06 often makes so wide a gap too narrow, by a few tenths of an eV or, in the widest, by over 2 eV, so levels may lie further from one edge or both than is given, and one just inside the true gap may be missed. The edges' error also passes into the formation energies of charged states, and of those with a shallow or localised carrier.", "Separate calculations, on this crystal or similar ones, suggest that, at a charge of 0, −1, −2 or −3, the vacancy may have a lower structure than this search found, in which an atom of another element has left its own site for the empty one. So the values that this is estimated to change most aren't given, and others may be off by some tenths of an eV. The other values and notes are for the structures that were found, which may persist behind a barrier that wasn't calculated."]}, "run_times": {"this_property": ["Our DFT code, r²SCAN single point (8 atoms, 60 k-points): 9 s on 4 vCPUs (AMD EPYC).", "Our DFT code, HSE06 single point with band energies (8 atoms, 60 k-points, bands at 3 k-points): 57 s on 16 vCPUs (AMD EPYC).", "Our DFT code, r²SCAN single point with band energies (8 atoms, 5×5×5 k-mesh, bands at 4 k-points): 13 s on 4 vCPUs (AMD EPYC).", "Our DFT code, r²SCAN DFPT Γ-point phonons, permittivity and Born charges with their ground state (8 atoms, 96 k-points, further k-points of its own for the field's response): 37 s on 16 vCPUs (AMD EPYC).", "pydefect, finite-size charge corrections, 62 runs: 2 to 4 s each on 4 vCPUs, summing to 2.6 min.", "Its runs, timed or not, include those on the perfect crystal, and any on an element, but not those behind its hull of competing phases."]}}